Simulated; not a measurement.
{"formula": "Sr2BiSnO6", "space_group": "P2_1/c", "property": "orbital make-up of the electronic states", "method": {"name": "r²SCAN, with Löwdin's projections of the states", "program": "our DFT code", "known_error": "In our tests on 61 crystals, our DFT code and VASP agreed within 0.05 eV on a centre and 1 point on a share nine times in ten, but another choice of orbitals often changes a share by 10 to 60% of itself, and typically moves a centre by 0.1 eV, or by 0.3 for an early metal's d and 0.7 for a metal's p."}, "notes": ["Our DFT code projects the states on free atoms' orbitals, made orthogonal by Löwdin's method, and our own script averages over energy, so counts and shares are approximate.", "A shell's centre is the mean energy of the middle 80% of its filled states, over all its element's atoms, and its marks are the means around their 10% and 90% points. Its count includes its share of the bonds, so a formally empty shell has one too.", "What a shell has below the lowest energy that is counted, as in the 2s bands of N, O and F, is left out, so its count can be short.", "Energies are from the Fermi level, and states are counted down to −12 eV, or −17 for Bi 6s and Sn 5s. A shell may have gaps between its marks, so its centre is a mean and needn't be a level. Weight in a distant band can pull a mark far out, and the centre too.", "Densities of states are of both spins, and are converged to about 5%, except beside narrow peaks and in dips. Those at the Fermi level are averaged over about 0.1 eV, so beside a steep edge they take in its tail.", "The rest of the states lies in shells that aren't named, such as most elements' outer s, or in no orbital, as between the atoms. Most metals' empty p shells aren't projected on, so their neighbours' counts and shares take in part of that weight.", "The empty d shell of Sr is projected on for the shares, and not for the counts.", "The d shell of Sr is wide enough to take in part of the neighbours' states, so its weight at the Fermi level can be too high.", "These states are calculated without spin–orbit coupling, which would split Bi 6p and Sn 5p."], "caution": "The crystal's structure or ground state is in some doubt; see the notes after the results.", "structure": {"cell": {"a": 5.847, "b": 5.944, "c": 10.153, "beta": 125.02}, "sites": [["Sr", "4e", 0.2606, 0.0413, 0.7501], ["Bi", "2a", 0, 0, 0], ["Sn", "2d", 0.5, 0, 0.5], ["O", "4e", 0.1729, 0.0274, 0.259], ["O", "4e", 0.2622, 0.7017, 0.0447], ["O", "4e", 0.3469, 0.2188, 0.0471]], "relaxed_in": "r²SCAN", "starting_structure": "a calculated one from the Alexandria database"}, "values": {"filled_shells": {"Bi 6s": {"electrons_per_atom": 1.4, "centre_eV": -9.17, "lower_mark_eV": -11.0, "upper_mark_eV": -0.8}, "Bi 6p": {"electrons_per_atom": 1.2, "centre_eV": -5.19, "lower_mark_eV": -7.0, "upper_mark_eV": -3.5}, "Sn 5s": {"electrons_per_atom": 0.7, "centre_eV": -7.37, "lower_mark_eV": -9.7, "upper_mark_eV": -3.6}, "Sn 5p": {"electrons_per_atom": 0.9, "centre_eV": -4.92, "lower_mark_eV": -6.5, "upper_mark_eV": -3.2}, "O 2p": {"electrons_per_atom": 5.1, "centre_eV": -3.22, "lower_mark_eV": -5.9, "upper_mark_eV": -2.1}}, "states_at_the_fermi_level_per_eV_per_atom": 0.19, "mean_states_per_eV_per_atom_in_ranges_from_the_fermi_level": {"−1.5 to 0 eV": 0.067, "−0.3 to 0 eV": 0.17, "0 to 0.3 eV": 0.2, "0 to 1.5 eV": 0.067}, "shares_at_the_fermi_level_percent": {"O 2p": 63, "Bi 6s": 25, "Sn 5p": 3, "Sr 4d": 1, "Sn 5s": 1, "the rest": 5}, "states_at_the_fermi_level_per_eV_per_atom_of_its_element": {"Sr 4d": 0.014, "Bi 6s": 0.48, "Bi 6p": 0.007, "Sn 5s": 0.025, "Sn 5p": 0.066, "O 2p": 0.2}}, "ground_state": {"method": "r²SCAN", "program": "our DFT code", "energy_above_hull_meV_per_atom": 43, "magnetic_order": "none"}, "notes_on_the_results": {"notes": ["Within 1.5 eV of the Fermi level the density of states, per eV and atom and averaged over about 0.1 eV, is highest (0.22) at +0.30 eV. It stays above half of that from −0.42 to +0.47 eV. Within 1.5 eV of the Fermi level it is lowest (0.000) at the upper end of that range.", "The remaining notes are on the crystal's structure and ground state.", "By the formula's charges, its Bi has a partly filled s shell, so in the real crystal those ions may split into two valences and open a gap. In our tests BaBiO₃, SrBiO₃ and BiO₂ were metals with one Bi site, but had gaps in lower forms with two."]}, "run_times": {"this_property": ["Our DFT code, r²SCAN single point with density of states, 2 runs (20 atoms, 180 k-points, 968-point k-mesh for the density of states): 65 to 66 s each on 16 vCPUs (AMD EPYC).", "Of these, the runs added for the analysis of the shells (methods run: r²SCAN) used 18 vCPU-minutes.", "Of these, the runs added for the analysis of the Fermi level (methods run: r²SCAN) used 17 vCPU-minutes.", "A calculation may also rest on runs that weren't added for it."]}}